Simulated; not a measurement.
{"formula": "Nb5ZnSb2", "space_group": "I4/mcm", "property": "Bader charges", "method": {"name": "r²SCAN, with Bader's analysis of the density", "program": "our DFT code", "known_error": "In our tests on over 100 crystals, our DFT code's and VASP's mean charges of an element differed by 0.01 e in the median, and by about 0.3 e at most, in perchlorates, where our DFT code's match a calculation with all the electrons."}, "notes": ["Sites are numbered by element in the order of the structure's list, and are given only where an element's atoms differ by 0.05 e or more.", "A Bader charge is not an oxidation state: in a salt it's usually smaller, and in an alloy it also counts how the atoms share the space.", "Our own script averages the atoms' charges, and gives any maximum of the density on a bond between two like atoms of a non-metal or metalloid to those atoms.", "Electrons between the atoms, as in an electride, count as an atom's unless the density has a maximum there.", "The values leave out spin–orbit coupling."], "structure": {"cell": {"a": 10.584, "c": 5.195}, "sites": [["Nb", "4b", 0, 0.5, 0.25], ["Nb", "16k", 0.0727, 0.2188, 0], ["Zn", "4a", 0, 0, 0.25], ["Sb", "8h", 0.1678, 0.6678, 0]], "relaxed_in": "r²SCAN", "starting_structure": "a calculated one, made by putting other elements into a structure from the Materials Project or the Crystallography Open Database and relaxing it with the learned potential PET-OMat"}, "values": {"mean_charges_e": {"Nb": 0.63, "Zn": -0.78, "Sb": -1.18}, "charges_of_unlike_sites_e": {"Nb1": 0.51, "Nb2": 0.66}, "mean_basin_volumes_Å3": {"Nb": 16.6, "Zn": 15.6, "Sb": 23.5}}, "ground_state": {"method": "r²SCAN", "program": "our DFT code", "energy_above_hull_meV_per_atom": 48, "magnetic_order": "none"}, "run_times": {"this_property": ["Our DFT code, r²SCAN single point with Bader charges (16 atoms, 320 k-points): 42 s on 4 vCPUs (AMD EPYC)."]}}